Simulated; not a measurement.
{"formula": "C5H5BrClN", "space_group": "Pca2_1", "property": "relaxed structure and formation energy", "method": {"name": "r²SCAN+rVV10", "program": "dft", "known_error": "On molecular and organic crystals with hydrogen in our tests, none with a Hubbard U, it put 14 formation energies 0.1 eV per atom below their measured enthalpies, and made volumes 5% too small, on average. Its competing phases and elements may have used any of our builds. Put on one zero, their energies agreed within 0.13 meV per atom in nine of ten, but about one magnetic run in fifty ended in another state."}, "notes": ["The hull is built from a list of measured and predicted phases of these elements, in the same method. Most of those were relaxed by a learned potential and then loosely by DFT, which in a few left the potential's cell as it was.", "The formation energy leaves out zero-point energy, which matters with so much hydrogen, and in our tests those of compounds rich in N–H bonds lay 0.06 to 0.19 eV per atom below their measured enthalpies.", "The cohesive energy is relative to free atoms, and not to free molecules.", "An organic compound can lie far above the hull and still keep, since its bonds change only over high barriers.", "The groups are judged by their atoms' distances, and leave out bonds to metals.", "A label such as C1 counts that element's sites, in the structure's order.", "The formation energy is relative to graphite, H₂ molecules, N₂ molecules, solid Br₂ and Cl₂ molecules.", "In a crystal of molecules, the gap in r²SCAN+rVV10 was typically 35 to 45% narrower than by G₀W₀ in our tests."], "values": {"formation_energy_eV_per_atom": -0.125, "energy_above_hull_meV_per_atom": 249, "cohesive_energy_eV_per_atom": 4.57, "band_gap_eV": 3.15, "gap_is_direct": true, "least_direct_gap_eV": 3.15, "density_g_per_cm3": 2.03, "volume_Å3_per_atom": 12.21, "magnetic_order": "none", "covalent_groups_of_non_metals_per_formula_unit": {"C5H5BrN": 1}, "dimensions_of_bonding": 0, "is_polar": true, "nearest_neighbours_Å": {"H–N": 1.07, "C–H": 1.08, "C–N": 1.34, "C–Br": 1.88, "H–Cl": 1.92}, "neighbours": {"C1": "1 H at 1.08 Å, 1 N at 1.34 Å and 1 C at 1.38 Å (N–C–C 120°)", "C2, C4 and C5": "1 H at 1.08 Å and 2 C at 1.38 to 1.39 Å (C–C–C 118 to 120°)", "C3": "1 N at 1.34 Å, 1 C at 1.38 Å (N–C–C 120°) and 1 Br at 1.88 Å", "H1, H3, H4 and H5": "1 C at 1.08 Å", "H2": "1 N at 1.07 Å, facing 1 Cl at 1.92 Å (N–H···Cl 167°)", "N": "1 H at 1.07 Å and 2 C at 1.34 Å (C–N–C 122°)", "Br": "1 C at 1.88 Å", "Cl": "1 H at 1.92 Å"}, "lowest_mixture_of_other_formulas": [{"formula": "NH4Br", "space_group": "P-43m", "share_of_atoms": 0.462, "formation_energy_eV_per_atom": -0.6, "structure_is_from": "the Materials Project"}, {"formula": "C", "share_of_atoms": 0.385}, {"formula": "HCl", "space_group": "Cmc2_1", "share_of_atoms": 0.154, "formation_energy_eV_per_atom": -0.632, "structure_is_from": "the Materials Project"}], "energy_above_that_mixture_meV_per_atom": 249}, "measured": ["The calculation began from the structure of COD 1516638 (doi:10.1021/jp0660684).", "Measured: volume 12.89 Å³/atom (297 K, diffraction)."], "structure": {"cell": {"a": 14.057, "b": 4.343, "c": 10.404}, "sites": [["C", "4a", 0.0663, 0.147, 0], ["C", "4a", 0.1298, 0.9341, 0.0474], ["C", "4a", 0.1308, 0.1052, 0.7931], ["C", "4a", 0.1959, 0.8071, 0.9633], ["C", "4a", 0.1977, 0.8952, 0.835], ["H", "4a", 0.0134, 0.2625, 0.058], ["H", "4a", 0.012, 0.3753, 0.8439], ["H", "4a", 0.126, 0.8705, 0.1479], ["H", "4a", 0.2475, 0.6387, 0.9959], ["H", "4a", 0.2501, 0.7998, 0.7704], ["N", "4a", 0.0674, 0.2238, 0.8752], ["Br", "4a", 0.1233, 0.2335, 0.6207], ["Cl", "4a", 0.0996, 0.3763, 0.3242]], "relaxed_in": "r²SCAN+rVV10", "before_relaxation": {"source": "a measured one from the Crystallography Open Database", "space_group": "Pca2_1", "cell": {"a": 14.274, "b": 4.44, "c": 10.581}, "sites": [["C", "4a", 0.0648, 0.1314, 0], ["C", "4a", 0.1285, 0.9356, 0.0455], ["C", "4a", 0.1316, 0.1157, 0.8005], ["C", "4a", 0.196, 0.831, 0.9653], ["C", "4a", 0.1992, 0.9255, 0.839], ["H", "4a", 0.0192, 0.208, 0.0539], ["H", "4a", 0.0237, 0.3401, 0.8517], ["H", "4a", 0.1266, 0.8734, 0.1293], ["H", "4a", 0.2405, 0.6951, 0.9949], ["H", "4a", 0.2459, 0.8598, 0.7842], ["N", "4a", 0.0658, 0.2177, 0.879], ["Br", "4a", 0.1252, 0.2514, 0.6316], ["Cl", "4a", 0.0972, 0.3932, 0.3269]]}}, "notes_on_the_results": {"notes": ["DFT reaches this structure both by itself and after a learned potential has taken the relaxation's first steps. No distortion of lower symmetry was looked for, except any that an order of spins or orbitals brings, so the crystal may be unstable against one.", "Its volume ends 5% smaller than in the measured structure from which it began. The calculation leaves out thermal and zero-point expansion.", "The strongest bonds, judged by their lengths, form separate C₅H₅NBr groups and single Cl atoms, and the shortest contact between those is H–Cl at 1.92 Å. Between atoms other than H it is N–Cl at 2.97 Å.", "Another structure of this formula, a measured one (COD 1516648) in space group P2_1/m, made of separate Br and C₅H₅NCl groups, lies 20 meV per atom below the crystal. That structure has a formation energy of −0.145 eV per atom and 12.3 Å³ per atom, and is listed with 26 atoms in its primitive cell. On its own mesh of k-points, that structure's gap is 2.6 eV in r²SCAN+rVV10.", "The relaxed crystal is itself among the listed phases, and the Materials Project or the COD lists a sample in its space group.", "No moments survive from a start with parallel spins.", "The band gap is direct, at Γ."]}, "run_times": {"relaxation_and_ground_state": ["The learned potential PET-MAD, first guess at the structure, which DFT may not use (52 atoms): 22 s on 4 vCPUs (AMD EPYC).", "r²SCAN+rVV10 single point, 2 runs (52 atoms, 16 k-points, spin-polarised): 16 to 20 s each on 16 vCPUs (AMD EPYC).", "r²SCAN+rVV10 relaxation, 5 runs (52 atoms): from 14 s (16 k-points, 2 steps) to 30 s (16 k-points, 11 steps) on 16 vCPUs, summing to 1.8 min.", "r²SCAN+rVV10 single point with band energies, 2 runs (52 atoms, 16 k-points): 11 s (bands at 4 k-points) and 22 s (bands at 45 k-points) on 16 vCPUs (AMD EPYC).", "Together these used 48 vCPU-minutes."]}}